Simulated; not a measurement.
{"formula": "Au(AsF6)F", "space_group": "Imma", "property": "Mössbauer parameters", "of": {"nucleus": "197Au"}, "method": {"name": "r²SCAN", "program": "dft", "known_error": "Those of linear gold(I) were 11 to 38% too small, and those of square-planar gold(III) up to 1.9 mm/s off, most of all where the measured one is near zero. These runs use the DFT code's usual PAW data, as the ground state did."}, "notes": ["The hyperfine field rests on the calculated magnetic order, leaves out its orbital and dipolar parts, which can be as large, and isn't given as a value. It has hardly been tested at this nucleus, and may be several times off.", "Spin–orbit coupling is left out, which can move the gradients at and beside Au. In our tests it moved some heavy elements' by next to nothing, and Bi's in Bi₂Se₃ by over half.", "The gradients are those of the magnetic state, whose order, uneven filling of the orbitals or slight distortion can give a site a gradient or an asymmetry that the structure's symmetry forbids.", "The line was fitted to shifts from −1.47 to +2.45 mm/s, so one outside that range may be further off.", "The remaining notes are on the crystal's structure and ground state.", "With spin–orbit coupling a gap in r²SCAN is usually too narrow, so it needn't be nearer the real one than the gap without.", "r²SCAN can choose the wrong magnetic order, or give one to a crystal that really has none."], "caution": "The crystal's structure or ground state is in some doubt; see the notes after the results.", "structure": {"cell": {"a": 7.406, "b": 11.094, "c": 6.972}, "sites": [["Au", "4c", 0.25, 0.25, 0.25], ["As", "4a", 0, 0, 0], ["F", "4e", 0, 0.25, 0.3691], ["F", "8h", 0, 0.0105, 0.2457], ["F", "16j", 0.1672, 0.1121, 0.9884]], "relaxed_in": "r²SCAN", "starting_structure": "a guess, made by putting other elements into another crystal's structure, and relaxing or resizing it with learned potentials"}, "values": {"sites": {"Au": {"isomer_shift_mm_per_s": null, "quadrupole_splitting_mm_per_s": 2.52, "Vzz_1e21_V_per_m2": 22.8, "asymmetry": 0.52, "Vzz_axis": "towards a neighbouring F", "contact_hyperfine_field_T": null}}}, "ground_state": {"method": "r²SCAN", "program": "dft", "energy_above_hull_meV_per_atom": 16, "magnetic_order": "antiferromagnetic"}, "notes_on_the_results": {"notes": ["The parameters are for atoms at rest. Velocities are for the γ ray of 77.3 keV. The splitting has the sign of eQVzz, for the ground level's tabulated quadrupole moment Q of +547 mb (Stone, IAEA, INDC(NDS)-0833, 2021).", "At Au the isomer shift comes out as −6.98 mm/s.", "At Au the calculation gives a contact hyperfine field of size 149.2 T.", "By Löwdin's projections in the DFT code, Au's d orbitals hold 9.25 electrons, and dxy + dx²−y² − (dxz + dyz)/2 − dz² is +0.70, with z along the axis of Vzz. These counts move charge from anions to cations, so they compare only between sites with like neighbours, and to about 0.03 electron. A positive imbalance makes Vzz more positive, but uneven p orbitals, which aren't counted, often outweigh it.", "The isomer shift is against a source in Pt, from the density at the nucleus by a straight line that is fitted to the measured shifts of 12 sites. It misses those by nearly a fifth of their range, so the shift isn't given as a value.", "The remaining notes are on the crystal's structure and ground state.", "Another structure of this formula, one built by analogy with a form of HgAsF₇, in space group P2_1/c, lies 13 meV per atom below the crystal.", "Without a U, the gap in r²SCAN of a compound with moments on an open d shell can be several times too narrow."]}, "run_times": {"this_property": ["r²SCAN single point with electric field gradients (18 atoms, 144 k-points, spin-polarised): 4.0 min on 4 vCPUs (Intel Xeon).", "r²SCAN single point (18 atoms, 144 k-points, spin-polarised): 33 s on 16 vCPUs (AMD EPYC).", "Together these used 25 vCPU-minutes."]}}